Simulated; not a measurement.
{"property": "binding energies and charge levels of a defect pair", "host": "α-Al₂O₃", "formula": "Al2O3", "space_group": "R-3c", "defect": "an interstitial O next to an interstitial O", "symbol": "O_i–O_i", "method": "The defects' values and the gaps are calculated by DFT, and not measured. The main ones are the hybrid HSE06's, with PBE0's and r²SCAN's beside them where those were obtained. The program is the DFT code, a plane-wave PAW code, at 420 eV, with one mean-value k-point in each supercell. In every functional the cell is held at r²SCAN's lattice, and the host's sites and the distances between them are r²SCAN's. At each charge r²SCAN relaxed many starts in the small cell (sites, bonds made or broken, spins and random moves), and the best of those in the main cell. HSE06 then relaxed the best few at the charges that might be stable, with further starts where a carrier might settle on one atom. PBE0, whose gap is wider, relaxed HSE06's lowest states again. Charged cells have Kumagai and Oba's correction (Phys. Rev. B 89, 195205), by our own code, with the static permittivity. Band edges are the perfect crystal's in the same functional, a hybrid's from a coarse mesh plus r²SCAN's change to a fine one, and they aren't shifted to the measured gap. As a check of the size, r²SCAN's lowest structures were relaxed again in the large cell. There is no spin–orbit coupling, dispersion term or vibrational energy. Each run's spin is collinear and fixed. Open shells with no net spin were tried only on dangling bonds in a covalent crystal, or where some moments had turned over by themselves. Holes on separate anions were mostly tried only with parallel spins, so their net spin is undecided.", "known_error": "Against 60 measured levels of pairs, most of them in Si and none a deep one in an oxide, this method's HSE06 missed by 0.09 eV on average and by at most 0.42, so close levels or spins may be in the wrong order, and 14 of the 60 came out metastable or at or beyond a band's edge. Against 18 measured binding energies HSE06 missed by 0.21 eV on average and by at most 0.74, nearly always binding too strongly. Other functionals' values weren't checked against measurements. Levels in wide-gap oxides and nitrides are probably less sure, since they move with the share of exact exchange. The large cell moved about 95% of r²SCAN's levels and bindings by 0.09 eV or less, though it tends to move a layered host's further. Searching 61 defects again, with three times the random moves, found a lower state in HSE06 for 5 of them, by 0.2 to 0.5 eV, and at 7 of 183 stable charges.", "definitions": "The two parts are nearest neighbours of their kinds of site, and an interstitial lies beside its partner or on an atom beside it. A binding energy is the separate parts' energy less the pair's, so it's positive where they attract. At a fixed charge the parts share it in the cheapest way that their counted states allow, which may leave a hole (h⁺) or an electron (e⁻) to the crystal. At a given Fermi level each has its own stable charge, and electrons come and go at that level. A neutral defect is the lowest of its neutral state and its charged ones with their carriers given to the crystal, at the band's edge or self-trapped. Each charge has the lowest sites, shape and spin that were found for it, so a level may join states on unlike sites. Levels are thermodynamic. Stable charges, structures and unlabelled values are HSE06's. A level at or just beyond an edge is of a localised state, and may lie inside the real gap, above all where HSE06's is too narrow. Another functional's values are for the same charges, from its own valence band, and may lie outside its own gap. They're left out where no such state was obtained in it, or its lowest isn't counted. A state isn't counted if a carrier has over 30% of its weight spread on the far half of the atoms, so shallow, hydrogen-like levels are missing, and such a donor or acceptor shows as charged across the gap. Nor is one in which the host breaks down at an extreme charge, by joining its anions with more holes than the parts bring or by further atoms leaving their sites, though most that have a milder charge's shape do count, as do most pairs with v_O at +2. Such states weren't searched in full. A state's energy is its cell's less the perfect cell's, with its electrons exchanged at the valence band's top and no reservoir for its atoms. Its nearest atoms are in Å from its middle. An atom's moment is the spin in its share of the cell, which can be a neighbour's dangling bond's. A small v is a vacancy.", "notes_with_values_in_HSE06_unless_they_name_another_method": ["Some of these results are doubtful; see the notes after them."], "band_gap_eV": {"HSE06": 8.11, "PBE0": 8.86, "r2SCAN": 7.14}, "binding_energies": {"at_fixed_charge": [{"reaction": "O_i(+1) + O_i(+1) → O_i–O_i(+2)", "binding_eV": {"HSE06": 0.28, "PBE0": 0.28, "r2SCAN": 0.17, "r2SCAN_in_the_large_cell": 0.23}}, {"reaction": "O_i(0) + O_i(+1) → O_i–O_i(+1)", "binding_eV": {"HSE06": 0.54, "PBE0": 0.55, "r2SCAN": 0.45, "r2SCAN_in_the_large_cell": 0.49}}, {"reaction": "O_i(0) + O_i(0) → O_i–O_i(0)", "binding_eV": {"HSE06": 0.4, "PBE0": 0.4, "r2SCAN": 0.32, "r2SCAN_in_the_large_cell": 0.34}}, {"reaction": "O_i(-2) + O_i(0) → O_i–O_i(-2)", "binding_eV": {"HSE06": 0.8, "PBE0": 0.8, "r2SCAN": 0.75, "r2SCAN_in_the_large_cell": 0.78}}, {"reaction": "O_i(-2) + O_i(-2) → O_i–O_i(-4)", "binding_eV": {"HSE06": 0.08, "PBE0": 0.08, "r2SCAN": 0.09, "r2SCAN_in_the_large_cell": 0.11}}], "by_fermi_level_in_HSE06": [{"fermi_level": "the valence band's top", "reaction": "O_i(+2) + O_i(+2) + 2 e⁻ → O_i–O_i(+2)", "binding_eV": {"HSE06": 0.08}}, {"fermi_level": "mid-gap", "reaction": "O_i(0) + O_i(0) → O_i–O_i(0)", "binding_eV": {"HSE06": 0.4}}, {"fermi_level": "the conduction band's bottom", "reaction": "O_i(-2) + O_i(-2) → O_i–O_i(-4)", "binding_eV": {"HSE06": 0.08}}], "between_neutral_defects_in_HSE06": {"binding_eV": {"HSE06": 0.4}, "with_their_carriers_in_the_crystal": []}}, "stable_charges_in_HSE06": [2, 1, 0, -2, -4], "charge_transition_levels": [{"transition": "(+2/+1)", "above_valence_band_eV": {"HSE06": 0.96, "PBE0": 1.34, "r2SCAN": 0.27, "r2SCAN_in_the_large_cell": 0.31}, "below_conduction_band_in_HSE06_eV": 7.15}, {"transition": "(+1/0)", "above_valence_band_eV": {"HSE06": 1.37, "PBE0": 1.75, "r2SCAN": 0.69, "r2SCAN_in_the_large_cell": 0.7}, "below_conduction_band_in_HSE06_eV": 6.74}, {"transition": "(0/-2)", "above_valence_band_eV": {"HSE06": 4.06, "PBE0": 4.44, "r2SCAN": 3.23, "r2SCAN_in_the_large_cell": 3.22}, "below_conduction_band_in_HSE06_eV": 4.04}, {"transition": "(-2/-4)", "above_valence_band_eV": {"HSE06": 4.62, "PBE0": 5.0, "r2SCAN": 3.77, "r2SCAN_in_the_large_cell": 3.78}, "below_conduction_band_in_HSE06_eV": 3.48}], "levels_of_metastable_charges_between": [{"transition": "(0/-1)", "above_valence_band_eV": {"HSE06": 4.63, "r2SCAN": 3.61}, "below_conduction_band_in_HSE06_eV": 3.47}, {"transition": "(-1/-2)", "above_valence_band_eV": {"HSE06": 3.49, "r2SCAN": 2.84}, "below_conduction_band_in_HSE06_eV": 4.61}, {"transition": "(-2/-3)", "above_valence_band_eV": {"HSE06": 5.13, "r2SCAN": 4.12}, "below_conduction_band_in_HSE06_eV": 2.97}, {"transition": "(-3/-4)", "above_valence_band_eV": {"HSE06": 4.11, "r2SCAN": 3.42}, "below_conduction_band_in_HSE06_eV": 4.0}], "parts_alone": {"O_i": {"stable_charges_in_HSE06": [2, 1, 0, -2], "charge_transition_levels": [{"transition": "(+2/+1)", "above_valence_band_eV": {"HSE06": 0.1, "PBE0": 0.47, "r2SCAN": -0.36, "r2SCAN_in_the_large_cell": -0.35}, "below_conduction_band_in_HSE06_eV": 8.01}, {"transition": "(+1/0)", "above_valence_band_eV": {"HSE06": 1.23, "PBE0": 1.6, "r2SCAN": 0.55, "r2SCAN_in_the_large_cell": 0.56}, "below_conduction_band_in_HSE06_eV": 6.88}, {"transition": "(0/-2)", "above_valence_band_eV": {"HSE06": 4.26, "PBE0": 4.64, "r2SCAN": 3.44, "r2SCAN_in_the_large_cell": 3.44}, "below_conduction_band_in_HSE06_eV": 3.84}], "levels_of_metastable_charges_between": [{"transition": "(0/-1)", "above_valence_band_eV": {"HSE06": 4.68, "PBE0": 5.07, "r2SCAN": 3.72, "r2SCAN_in_the_large_cell": 3.72}, "below_conduction_band_in_HSE06_eV": 3.42}, {"transition": "(-1/-2)", "above_valence_band_eV": {"HSE06": 3.84, "PBE0": 4.22, "r2SCAN": 3.16, "r2SCAN_in_the_large_cell": 3.16}, "below_conduction_band_in_HSE06_eV": 4.27}]}}, "states": [{"method": "HSE06", "charge": 3, "stable_for_fermi_levels_eV": null, "net_spin_μB": 3, "structure": "One O lies 0.90 Å from a 4-fold site of O, with 1 O at 1.27 Å and 1 Al at 1.92 Å. One O lies 0.98 Å from a 4-fold site of O, with 1 O at 1.38 Å and 2 Al at 1.85 to 1.87 Å. Those two atoms are 2.33 Å apart. Of the host's other atoms, these have drawn apart: O–Al from 1.97 to 2.78 Å, O–Al from 1.97 to 2.56 Å, O–Al from 1.97 to 2.63 Å, Al–O from 1.97 to 2.63 Å and Al–O from 1.86 to 2.46 Å. Its largest moments, in μB, are 0.73 on O, 0.67 on O, 0.52 on O, 0.47 on O and 0.19 on O.", "energy_eV": {"HSE06": -1123.971}, "of_which_Kumagai_Oba_correction_eV": 1.881}, {"method": "HSE06", "charge": 2, "stable_for_fermi_levels_eV": [0.0, 0.96], "net_spin_μB": 2, "structure": "One O lies 0.78 Å from a 4-fold site of O, with 1 O at 1.30 Å and 1 Al at 1.79 Å. One O lies 0.94 Å from a 4-fold site of O, with 1 O at 1.37 Å and 2 Al at 1.84 to 1.86 Å. Those two atoms are 2.22 Å apart. Of the host's other atoms, these have drawn apart: Al–O from 1.97 to 2.73 Å, Al–O from 1.97 to 2.64 Å, Al–O from 1.97 to 2.62 Å, Al–O from 1.97 to 2.59 Å and Al–O from 1.86 to 2.50 Å. Its largest moments, in μB, are 0.66 on O, 0.51 on O, 0.35 on O and 0.22 on O.", "energy_eV": {"HSE06": -1124.025}, "of_which_Kumagai_Oba_correction_eV": 0.924, "nearest_atoms": ["O -1.09 -0.06 -0.19", "O 1.09 0.06 0.19", "O -0.89 1.10 0.35", "O 1.79 -1.12 0.11", "Al -1.73 -1.13 1.10", "Al 0.79 0.49 1.96", "Al 0.83 0.61 -1.56", "O 1.56 2.05 -0.14", "O -3.29 -0.80 0.16", "Al -1.73 2.14 -0.86", "O -2.35 0.70 -2.11", "O 0.11 -0.98 -2.07", "O -0.83 -2.45 0.14", "O 2.50 0.38 2.31"], "next_state_found": {"method": "HSE06", "higher_by_eV": {"HSE06": 0.11}, "net_spin_μB": 2, "structure": "One O lies 0.73 Å from a 4-fold site of O, with 1 O at 1.31 Å and 1 Al at 1.80 Å. One O lies 0.91 Å from a 4-fold site of O, with 1 O at 1.36 Å and 2 Al at 1.86 Å. Those two atoms are 2.14 Å apart. Of the host's other atoms, these have drawn apart: O–Al from 1.97 to 2.79 Å, O–Al from 1.97 to 2.61 Å, O–Al from 1.97 to 2.66 Å, Al–O from 1.97 to 2.79 Å and Al–O from 1.86 to 2.49 Å. Its largest moments, in μB, are 0.64 on O, 0.53 on O, 0.30 on O and 0.26 on O."}}, {"method": "HSE06", "charge": 1, "stable_for_fermi_levels_eV": [0.96, 1.37], "net_spin_μB": 1, "structure": "One O lies 0.88 Å from a 4-fold site of O, with 1 O at 1.31 Å and 1 Al at 1.77 Å. One O lies 0.76 Å from a 4-fold site of O, with 1 O at 1.38 Å and 2 Al at 1.80 to 1.83 Å. Those two atoms are 2.14 Å apart. Of the host's other atoms, these have drawn apart: Al–O from 1.97 to 2.73 Å and Al–O from 1.86 to 2.49 Å. Its largest moments, in μB, are 0.54 on O and 0.27 on O.", "energy_eV": {"HSE06": -1123.067}, "of_which_Kumagai_Oba_correction_eV": 0.297, "nearest_atoms": ["O -1.05 0.13 -0.17", "O 1.05 -0.13 0.17", "O -0.66 1.27 0.35", "O 2.12 -0.98 0.00", "Al -1.54 -0.91 1.18", "Al 0.98 0.83 1.70", "Al 0.99 0.84 -1.38", "O -3.15 -0.59 0.23", "Al 0.95 -2.18 -0.76", "O 1.70 2.10 0.15", "Al -1.55 2.35 -0.81", "O -2.20 0.92 -2.08", "O -0.67 -2.25 0.19", "O 0.27 -0.76 -2.07", "O 0.01 -0.64 2.36"], "next_state_found": {"method": "HSE06", "higher_by_eV": {"HSE06": 0.06}, "net_spin_μB": 1, "structure": "One O lies between the sites, with 1 O at 1.34 Å and 1 Al at 1.76 Å. One O lies 0.85 Å from a 4-fold site of O, with 1 O at 1.35 Å and 2 Al at 1.76 to 1.87 Å. Those two atoms are 2.34 Å apart. Of the host's other atoms, these have drawn apart: Al–O from 1.86 to 2.57 Å and Al–O from 1.86 to 2.54 Å. Its largest moments, in μB, are 0.48 on O, 0.30 on O and 0.10 on O."}}, {"method": "HSE06", "charge": 0, "stable_for_fermi_levels_eV": [1.37, 4.06], "net_spin_μB": 0, "structure": "One O lies 0.69 Å from a 4-fold site of O, with 1 O at 1.35 Å and 2 Al at 1.75 to 1.80 Å. One O lies 0.69 Å from a 4-fold site of O, with 1 O at 1.35 Å and 2 Al at 1.75 to 1.80 Å. Those two atoms are 3.14 Å apart. Of the host's other atoms, these have drawn apart: Al–O from 1.97 to 2.64 Å, O–Al from 1.86 to 2.64 Å, Al–O from 1.97 to 2.64 Å and Al–O from 1.86 to 2.64 Å.", "energy_eV": {"HSE06": -1121.697}, "of_which_Kumagai_Oba_correction_eV": 0, "nearest_atoms": ["O -1.23 -0.71 0.67", "O 1.23 0.71 -0.67", "O 0.86 0.74 0.63", "O -1.07 -0.37 -0.63", "Al -2.17 -2.15 0.99", "Al 2.94 0.80 -1.00", "Al 0.31 -0.67 1.60", "Al 0.43 -0.60 -1.61", "O -0.60 -2.06 2.36", "O 2.08 -0.51 -2.36", "O 2.11 2.09 -2.33", "O -2.87 -0.77 2.33", "O -0.58 0.82 -2.41", "O -0.42 0.92 2.41", "Al 0.23 2.32 1.00", "Al -2.14 0.95 -0.99"], "next_state_found": {"method": "HSE06", "higher_by_eV": {"HSE06": 0.04}, "net_spin_μB": 0, "structure": "One O lies 0.74 Å from a 4-fold site of O, with 1 O at 1.43 Å and 2 Al at 1.81 to 1.94 Å. One O lies 0.77 Å from a 4-fold site of O, with 1 O at 1.39 Å and 2 Al at 1.75 to 1.89 Å. Those two atoms are 2.83 Å apart. Of the host's other atoms, these have drawn apart: Al–O from 1.86 to 2.69 Å."}}, {"method": "HSE06", "charge": -1, "stable_for_fermi_levels_eV": null, "net_spin_μB": 1, "structure": "One O lies between the sites, with 4 Al at 1.85 to 2.37 Å and 4 O at 1.90 to 2.29 Å. One O lies 0.73 Å from a 4-fold site of O, with 1 O at 1.39 Å and 3 Al at 1.81 to 2.24 Å. Those two atoms are 2.29 Å apart. Of the host's other atoms, these have drawn apart: Al–O from 1.97 to 2.78 Å, Al–O from 1.97 to 2.58 Å and Al–O from 1.97 to 2.79 Å. Its largest moments, in μB, are 0.47 on O and 0.44 on O.", "energy_eV": {"HSE06": -1117.063}, "of_which_Kumagai_Oba_correction_eV": 0.028}, {"method": "HSE06", "charge": -2, "stable_for_fermi_levels_eV": [4.06, 4.62], "net_spin_μB": 0, "structure": "One O lies between the sites, with 4 Al at 1.83 to 2.07 Å and 3 O at 2.22 to 2.31 Å. One O lies between the sites, with 4 Al at 1.86 to 1.91 Å and 5 O at 2.22 to 2.39 Å. One O lies 0.79 Å from a 4-fold site of O, with 1 O at 1.38 Å and 2 Al at 1.81 Å. A 4-fold site of O is empty, 1.07 Å from the O, 1.28 Å from the O and 1.74 Å from the O. Of the host's other atoms, these have drawn apart: Al–O from 1.97 to 2.59 Å and Al–O from 1.97 to 2.76 Å.", "energy_eV": {"HSE06": -1113.569}, "of_which_Kumagai_Oba_correction_eV": 0.323, "nearest_atoms": ["O -0.48 0.72 0.94", "O -0.66 -0.25 -1.05", "O 1.33 -0.65 0.05", "O 2.38 -1.55 -0.07", "Al -0.95 -1.05 0.60", "Al -1.05 1.52 -0.60", "Al 1.24 0.38 1.53", "Al 1.10 0.13 -1.57", "Al -1.11 -1.06 -2.72", "Al -1.05 1.44 2.80", "O -2.23 0.37 -2.50", "O 0.71 1.84 2.44", "O 0.72 -1.50 -2.28", "O -2.08 0.00 2.44", "Al 1.32 -2.77 -0.94", "O 2.01 1.59 0.16", "O 0.33 1.64 -2.13", "O 0.34 -1.18 2.25", "O -2.78 -1.08 0.07", "O -0.35 3.12 0.07"], "next_state_found": {"method": "HSE06", "higher_by_eV": {"HSE06": 0.16}, "net_spin_μB": 0, "structure": "One O lies between the sites, with 4 Al at 1.85 to 1.95 Å and 3 O at 2.18 to 2.28 Å. One O lies between the sites, with 4 Al at 1.78 to 2.00 Å and 3 O at 2.16 to 2.29 Å. One O lies 0.70 Å from a 4-fold site of O, with 1 O at 1.35 Å and 2 Al at 1.77 to 1.80 Å. A 4-fold site of O is empty, 1.09 Å from the O, 1.15 Å from the O and 2.75 Å from the O. Of the host's other atoms, these have drawn apart: Al–O from 1.97 to 2.59 Å and Al–O from 1.86 to 2.62 Å."}}, {"method": "HSE06", "charge": -3, "stable_for_fermi_levels_eV": null, "net_spin_μB": 1, "structure": "One O lies between the sites, with 4 Al at 1.84 to 1.96 Å and 3 O at 2.21 to 2.31 Å. One O lies between the sites, with 4 Al at 1.82 to 1.94 Å and 5 O at 2.21 to 2.36 Å. One O lies 0.99 Å from a 4-fold site of O, with 2 Al at 1.73 to 1.83 Å and 1 O at 1.88 Å. A 4-fold site of O is empty, 1.13 Å from the O, 1.29 Å from the O and 3.42 Å from the O. Of the host's other atoms, these have drawn together: Al–O from 3.22 to 2.03 Å. Of the host's other atoms, these have drawn apart: Al–O from 1.86 to 2.84 Å. Its largest moments, in μB, are 0.61 on O and 0.30 on O.", "energy_eV": {"HSE06": -1108.438}, "of_which_Kumagai_Oba_correction_eV": 0.93}, {"method": "HSE06", "charge": -4, "stable_for_fermi_levels_eV": [4.62, 8.11], "net_spin_μB": 0, "structure": "One O lies between the sites, with 4 Al at 1.86 to 1.92 Å and 4 O at 2.18 to 2.41 Å. One O lies between the sites, with 4 Al at 1.86 to 1.92 Å and 4 O at 2.18 to 2.41 Å. One O lies between the sites, with 4 Al at 1.85 to 2.00 Å and 3 O at 2.18 to 2.28 Å. One O lies between the sites, with 4 Al at 1.85 to 2.00 Å and 3 O at 2.18 to 2.28 Å. A 4-fold site of O is empty, 4.11 Å from the O, 1.17 Å from the O and 5.53 Å from the O. A 4-fold site of O is empty, 1.17 Å from the O, 4.10 Å from the O and 1.10 Å from the O. The two empty sites are 4.55 Å apart.", "energy_eV": {"HSE06": -1104.327}, "of_which_Kumagai_Oba_correction_eV": 1.45, "nearest_atoms": ["O -1.79 0.85 0.09", "O 1.79 -0.85 -0.09", "O -1.76 1.91 1.99", "O 1.76 -1.92 -1.99", "Al -2.29 0.14 1.75", "Al 2.29 -0.14 -1.75", "Al -2.32 2.67 0.39", "Al 2.32 -2.67 -0.39", "Al -0.03 1.33 -0.29", "Al 0.03 -1.33 0.29", "Al -0.02 1.48 2.55", "Al 0.02 -1.48 -2.55", "Al 2.24 -0.13 1.60", "Al -2.24 0.13 -1.60", "Al 2.31 -2.62 -3.77", "Al -2.31 2.62 3.78", "O 0.41 0.29 1.24", "O -0.41 -0.29 -1.24", "O -0.54 3.01 3.44", "O 0.54 -3.01 -3.44", "O -3.38 1.56 -1.34", "O 3.38 -1.56 1.34", "O -3.35 1.17 3.44", "O 3.35 -1.17 -3.44", "O 0.93 -2.78 1.07", "O -0.93 2.78 -1.07"], "next_state_found": {"method": "HSE06", "higher_by_eV": {"HSE06": 0.07}, "net_spin_μB": 0, "structure": "One O lies between the sites, with 4 Al at 1.85 to 1.94 Å and 3 O at 2.21 to 2.31 Å. One O lies between the sites, with 4 Al at 1.76 to 2.27 Å and 2 O at 2.15 to 2.29 Å. One O lies between the sites, with 4 Al at 1.81 to 1.94 Å and 5 O at 2.21 to 2.33 Å. One O lies between the sites, with 4 Al at 1.76 to 1.90 Å and 2 O at 2.15 to 2.28 Å. A 4-fold site of O is empty, 3.28 Å from the O, 1.21 Å from the O and 3.03 Å from the O. A 4-fold site of O is empty, 1.15 Å from the O, 3.51 Å from the O and 1.28 Å from the O. The two empty sites are 2.53 Å apart. Of the host's other atoms, these have drawn apart: O–Al from 1.97 to 2.60 Å."}}], "search": {"charges_tried": [-6, -5, -4, -3, -2, -1, 0, 1, 2, 3, 4], "r2SCAN_relaxations_in_the_small_cell": 663, "r2SCAN_relaxations_in_the_main_cell": 99, "HSE06_relaxations": 50}, "host_crystal": {"lattice": "relaxed in r²SCAN", "primitive_cell_Å": ["-4.7587 0.0000 0.0000", "2.3794 -4.1212 0.0000", "-2.3794 1.3737 4.3315"], "atoms_Å": ["Al -4.7587 0.0000 1.9243", "Al 0.0000 -2.7474 2.4072", "Al -2.3794 -1.3737 0.2415", "Al -2.3794 -1.3737 4.0901", "O -3.3008 0.0000 3.2487", "O -1.4579 -2.7474 1.0829", "O -3.1083 -2.8586 3.2487", "O -1.6504 0.1112 1.0829", "O -0.7289 -1.2626 3.2487", "O -4.0298 -1.4849 1.0829"], "static_permittivity_in_r2SCAN_xx_yy_zz": [9.3, 9.3, 11.3], "supercells": {"small": {"atoms": 80, "nearest_image_Å": 9.5}, "main": {"atoms": 190, "nearest_image_Å": 12.7, "matrix": [[-2, -3, -1], [0, 2, -1], [3, 0, -1]], "k_point": [0.23, -0.23, -0.25]}, "large": {"atoms": 380, "nearest_image_Å": 16.1}}}, "notes_on_the_results": {"notes_with_values_in_HSE06_unless_they_name_another_method": ["O_i–O_i(-4) fits a point charge poorly, so its correction may be off by 0.3 eV, by a rough estimate.", "O_i–O_i(+3) has a state in which atoms of the host have joined or left their sites to take the further holes, which isn't counted. It would lie under the less positive charges for a Fermi level below 0.74 eV.", "O_i–O_i(+4) has a state in which atoms of the host have joined or left their sites to take the further holes, which isn't counted. It would lie under the less positive charges for a Fermi level below 0.08 eV.", "O_i(+2) has another spin within 0.1 eV, so its spin is undecided.", "O_i(+2) has a state in which atoms of the host have joined or left their sites to take the further holes, which isn't counted. It would lie under the less positive charges for a Fermi level below 0.34 eV. The state that is given lies 0.24 eV above it."]}, "run_times": ["search of many r²SCAN relaxations, four at a time, in the small cell, 14 runs (81 to 82 atoms): 649 to 1,514 s each on 16 vCPUs (AMD EPYC, Intel Xeon).", "r²SCAN relaxation, in the main cell, 100 runs: 32 to 283 s each on 8 vCPUs (AMD EPYC, Intel Xeon).", "HSE06 band edges, in the primitive cell (10 atoms): 9 s on 32 vCPUs (AMD EPYC).", "r²SCAN band edges, in the primitive cell, 2 runs (10 atoms): 8 to 29 s each on 32 vCPUs (AMD EPYC).", "HSE06 relaxation, in the main cell, 51 runs: 5 to 17 s each on one H100.", "r²SCAN relaxation, in the large cell: 32 s on 32 vCPUs (AMD EPYC).", "r²SCAN relaxation, in the large cell, 6 runs: 5 to 12 s each on one H100.", "PBE0 relaxation, in the main cell, 7 runs: 5 to 8 s each on one H100.", "PBE0 band edges, in the primitive cell (10 atoms): 10 s on 32 vCPUs (AMD EPYC)."]}